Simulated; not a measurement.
{"formula": "Ag2VO(P2O7)", "space_group": "P2_1/c", "property": "surface energy and band edges", "of": {"face": "(1 0 0)", "termination": "O (out of AgO), with Ag (out of AgO) at 0.52 Å and OP at 1.29 Å beneath it as cut"}, "method": {"name": "r²SCAN+U (U = 1 eV on V) on a slab, with HSE06 for the band edges that are marked so", "program": "dft", "known_error": "Magnets with a gap are untested, and on ten faces of other crystals ionisation energies were on average 0.8 eV too low in r²SCAN and 0.4 eV off in HSE06, and up to 1.7 and 1.1 too low. No slab in those tests had a U."}, "notes": ["The slab was started in the crystal's magnetic order, and no other was tried at the face.", "The moments are sizes, for each element's outermost atoms, however deep those lie. Each is within a sphere whose radius is about 0.4 of its atom's shortest bond, so a change in that bond at the face changes the value by that alone.", "The cut isn't flat, but goes round some atoms.", "In the slab's middle, the orbitals that have a U started from the crystal's own filling. Near its faces they went on from a thinner slab's, which had started from that too. The free atoms were slightly shaken. The outer ions' other fillings weren't searched, and one may lie lower.", "The slab is bare and stoichiometric. A learned potential (PET-OMat) chose its cut and starting positions, from which r²SCAN+U relaxed it, with its middle held. A reconstruction may have been missed.", "The remaining notes are on the crystal's structure and ground state.", "r²SCAN+U can choose the wrong magnetic order, or give one to a crystal that really has none.", "A U can give moments to a compound with one d electron that really has none, as it does the metal SrVO₃, and VO₂, whose ions really pair."], "caution": "Some of these results are doubtful; see the notes after them.", "values": {"surface_energy_J_per_m2": 0.55, "ionisation_energy_eV": 6.81, "electron_affinity_eV": 4.81, "ionisation_energy_hse06_eV": 7.88, "electron_affinity_hse06_eV": 4.28, "gap_at_face_eV": 1.99, "tensile_surface_stress_averaged_over_directions_N_per_m": 1.1, "outer_atoms_move_out_from_slab_middle_A": {"O": -0.03}, "moment_within_spheres_of_topmost_atoms_μB": {"V": 0.76}, "their_moment_within_spheres_in_the_crystal_μB": {"V": 0.76}}, "structure": {"cell": {"a": 7.669, "b": 13.746, "c": 6.278, "beta": 99.32}, "sites": [["Ag", "4e", 0.0323, 0.1448, 0.4246], ["Ag", "4e", 0.45, 0.2096, 0.3507], ["V", "4e", 0.2752, 0.5776, 0.7341], ["P", "4e", 0.1381, 0.1265, 0.965], ["P", "4e", 0.328, 0.5209, 0.2509], ["O", "4e", 0.0366, 0.6405, 0.6873], ["O", "4e", 0.1307, 0.0531, 0.1436], ["O", "4e", 0.2157, 0.2235, 0.0487], ["O", "4e", 0.2175, 0.5415, 0.0301], ["O", "4e", 0.2781, 0.5911, 0.4179], ["O", "4e", 0.2766, 0.0866, 0.8161], ["O", "4e", 0.3954, 0.6728, 0.8174], ["O", "4e", 0.4759, 0.0195, 0.2589]], "relaxed_in": "r²SCAN+U (U = 1 eV on V)", "starting_structure": "a measured one from the Crystallography Open Database", "slab": {"atoms": 156, "thickness_A": 22.7, "surface_cell": {"a": 6.28, "b": 13.75, "gamma": 90.0}}}, "ground_state": {"method": "r²SCAN+U", "program": "dft", "energy_above_hull_meV_per_atom": 0, "magnetic_order": "ferrimagnetic", "kind_of_order_is_decided_in_this_method": false}, "notes_on_the_results": {"notes": ["In HSE06 the crystal and the slab may have their open shells in different states, so its band edges are less sure.", "The cut breaks 4.6 Ag–O (2.44 Å) and 4.6 V–O (2.00 Å) bonds per nm², besides 4.6 Ag–O (3.03 Å) contacts, for the two new faces together.", "The remaining notes are on the crystal's structure and ground state.", "The magnetic order is undecided, since the lowest states are too close to rank with confidence.", "The gap depends on the order: in r²SCAN+U and on the same k-points, another state, with opposed spins and no net moment, has a gap that is 0.18 eV wider."]}, "run_times": {"this_property": ["The learned potential PET-OMat, first guess at the structure, which DFT may not use (52 atoms): 15 s on 4 vCPUs (AMD EPYC).", "The learned potential PET-OMat, screening and relaxations of candidate slabs, 6 runs: from 10 s (at most 96 atoms) to 25 min (at most 200 atoms, 11 faces) on 16 vCPUs (AMD EPYC), summing to 38 min.", "r²SCAN+U relaxation in a fixed cell, 11 runs (spin-polarised): from 1.7 min (52 atoms, 24 k-points, 8 steps) to 12 min (156 atoms, 6 k-points, cell with vacuum, 10 steps) on 16 vCPUs, summing to 60 min.", "r²SCAN+U single point, 15 runs (spin-polarised): from 17 s (52 atoms, 4 k-points, cell with vacuum) to 10 min (156 atoms, 6 k-points, cell with vacuum) on 16 vCPUs, summing to 37 min.", "r²SCAN+U single point with band energies, 5 runs (spin-polarised): from 52 s (52 atoms, 12 k-points, bands at 1 k-point) to 18 min (156 atoms, 6 k-points, bands at 17 k-points, cell with vacuum) on 16 vCPUs, summing to 45 min.", "HSE06 single point with band energies (52 atoms, 12 k-points, bands at 3 k-points, spin-polarised): 3.7 min on 32 vCPUs (Intel Xeon).", "HSE06 single point (52 atoms, 4 k-points, spin-polarised, cell with vacuum): 24 min on 16 vCPUs (AMD EPYC).", "HSE06 single point, 3 runs (104 atoms, 2 k-points, spin-polarised, cell with vacuum): 50 to 65 min each on 32 vCPUs (AMD EPYC), summing to 2.8 h.", "Together these used 145 vCPU-hours.", "These runs were for 4 cuts of its faces together."]}}